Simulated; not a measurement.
{"material": "amorphous Be₀.₈Ti₀.₂O₁.₂ on InGaAs₂", "family": "amorphous insulators on silicon, germanium and other cubic channels", "design": {"channel": "InGaAs2", "host": "Be", "guest": "Ti", "share": 0.2, "nitrogen": 0}, "what": "one cell of amorphous Be₀.₈Ti₀.₂O₁.₂", "formula": "Be48Ti12O72", "method": "Quenched from the melt with the learned potential PET-MAD, which also gave the vibrations, and relaxed with its cell in r²SCAN (our DFT code). The gap with vibrations is from one snapshot, so its difference from the gap at rest is noisy. A gap is at Γ. It passes over one filled level for every 20 anions, and up to as many empty ones that are spread over fewer than ten atoms. The optical permittivity is from r²SCAN in VASP.", "check_against_measurements": {"summary": "This method failed its check, against internal photoemission from one group on 12 channels and photoemission from seven groups on silicon. Between channels, a change in the insulator's conduction edge over the channel's valence edge was 0.68 eV off (root mean square), where 0.5 was allowed and predicting no change gives 0.70. A change of insulator was 0.69 eV off for electrons, against 0.64, and 0.87 for holes, against 0.92. Without silica, both were about twice as far off as predicting no change. Against internal photoemission, the conduction edges of insulators other than silica lay 0.5 eV too low on silicon, on average, and 0.5 eV too high on germanium. Barriers for holes were 0.7 eV too high on average, and Al₂O₃'s and HfO₂'s on silicon 0.9 to 2.3 eV too high. Nine of the alloy channels weren't compared, SiGe among them. The channel's gap, which the barrier for electrons subtracts, is unchecked, as are the density, the permittivity and the bonds.", "properties": {}}, "caveats": ["By our own rule, a cell is partly crystallised if its cations' strongest Bragg peak is over half a perfect crystal's. Glassy ones have 0.15 to 0.4 of it, and some lie between.", "The hybrid's gaps of these glasses can miss those of real films by about 2 eV either way. Silica's is 9.9 eV against a measured 8.9 (Afanas'ev and Stesmans, 2000)."], "quench_ps": 14.7, "partly_crystallised": false, "density_g_cm3": 2.568, "optical_permittivity_zz": 3.112, "gap_ev": {"r2scan": 3.531, "hse06": 4.89, "dielectric_dependent_pbe0": 6.407, "dielectric_dependent_pbe0_with_vibrations": 6.143}, "cations": {"Be": {"anions_around": 3.5, "median_bond_angstrom": 1.593}, "Ti": {"anions_around": 5.083, "median_bond_angstrom": 1.889}}, "largest_force_left_ev_angstrom": 0.032, "structure_from_learned_potential": {"lattice_angstrom": [[11.15, 0.0, 0.0], [0.0, 11.15, 0.0], [0.0, 0.0, 11.15]], "sites_fractional": [["Ti", 0.9976, 0.113, 0.0544], ["O", 0.0388, 0.8111, 0.1087], ["Be", 0.6392, 0.2568, 0.2157], ["Be", 0.9915, 0.175, 0.4762], ["O", 0.9533, 0.4053, 0.9507], ["O", 0.5867, 0.9554, 0.7414], ["Be", 0.8341, 0.6807, 0.9452], ["O", 0.6158, 0.6578, 0.1959], ["O", 0.4902, 0.8634, 0.2062], ["O", 0.1641, 0.3405, 0.0551], ["Be", 0.8482, 0.3285, 0.6182], ["Be", 0.8349, 0.3576, 0.373], ["Be", 0.1647, 0.319, 0.5446], ["O", 0.1651, 0.7592, 0.5235], ["O", 0.7288, 0.263, 0.6958], ["O", 0.5148, 0.2487, 0.5572], ["Be", 0.6348, 0.0303, 0.4585], ["Be", 0.5693, 0.9453, 0.8812], ["O", 0.1277, 0.5919, 0.3667], ["O", 0.8803, 0.8734, 0.4312], ["Ti", 0.8057, 0.3384, 0.0368], ["Be", 0.9471, 0.5363, 0.0168], ["Be", 0.0719, 0.6995, 0.0344], ["O", 0.7985, 0.5504, 0.0419], ["Ti", 0.3707, 0.0055, 0.088], ["Be", 0.5509, 0.428, 0.0595], ["Be", 0.2276, 0.2144, 0.3682], ["O", 0.6777, 0.6714, 0.4522], ["O", 0.7033, 0.9827, 0.9566], ["O", 0.4167, 0.6654, 0.8346], ["Be", 0.4514, 0.7015, 0.7022], ["Be", 0.6956, 0.5341, 0.9189], ["O", 0.9324, 0.9785, 0.9732], ["O", 0.2848, 0.139, 0.0519], ["Be", 0.4952, 0.9698, 0.2868], ["O", 0.2737, 0.2793, 0.2511], ["O", 0.7776, 0.3819, 0.4986], ["O", 0.9317, 0.632, 0.5051], ["O", 0.3919, 0.059, 0.6241], ["Be", 0.918, 0.8776, 0.082], ["O", 0.636, 0.4788, 0.3318], ["O", 0.3662, 0.6929, 0.36], ["O", 0.7454, 0.646, 0.8455], ["O", 0.4535, 0.4364, 0.748], ["O", 0.3141, 0.2059, 0.8376], ["Ti", 0.4569, 0.7063, 0.1999], ["Be", 0.2555, 0.6102, 0.316], ["Be", 0.223, 0.171, 0.9321], ["O", 0.8896, 0.2257, 0.1262], ["O", 0.9693, 0.6522, 0.929], ["Be", 0.9657, 0.95, 0.3248], ["Be", 0.6961, 0.7112, 0.7371], ["Be", 0.4662, 0.9555, 0.6738], ["O", 0.0936, 0.8982, 0.3185], ["Be", 0.2519, 0.2999, 0.7547], ["Be", 0.6087, 0.6032, 0.553], ["Be", 0.822, 0.0021, 0.4524], ["O", 0.9123, 0.2034, 0.5845], ["O", 0.7689, 0.8049, 0.6549], ["Ti", 0.3324, 0.7579, 0.5155], ["O", 0.5536, 0.2303, 0.8299], ["Ti", 0.2857, 0.4455, 0.0866], ["O", 0.0807, 0.1823, 0.9296], ["O", 0.7654, 0.1975, 0.9442], ["O", 0.9219, 0.4129, 0.7073], ["Be", 0.3708, 0.1912, 0.5733], ["Be", 0.168, 0.87, 0.4264], ["O", 0.7142, 0.01, 0.3477], ["O", 0.5199, 0.2654, 0.3072], ["O", 0.9273, 0.0819, 0.39], ["Be", 0.3093, 0.6554, 0.9395], ["Be", 0.7592, 0.6587, 0.1398], ["O", 0.5056, 0.0171, 0.42], ["Be", 0.133, 0.8797, 0.1831], ["Be", 0.8099, 0.1306, 0.6519], ["O", 0.8179, 0.0324, 0.753], ["O", 0.8261, 0.6402, 0.2672], ["O", 0.336, 0.1547, 0.4323], ["O", 0.7413, 0.4008, 0.8755], ["O", 0.2772, 0.2871, 0.6185], ["O", 0.5587, 0.5233, 0.9581], ["Ti", 0.817, 0.7478, 0.5084], ["Be", 0.8743, 0.417, 0.8296], ["O", 0.5856, 0.6609, 0.6737], ["Be", 0.062, 0.4447, 0.7087], ["O", 0.1008, 0.1197, 0.171], ["Be", 0.6998, 0.2595, 0.8387], ["Be", 0.369, 0.0223, 0.4895], ["O", 0.3224, 0.5062, 0.9459], ["Be", 0.6933, 0.1038, 0.0191], ["Be", 0.4437, 0.519, 0.8652], ["Ti", 0.5636, 0.3187, 0.6892], ["O", 0.668, 0.1291, 0.1504], ["Be", 0.6935, 0.8501, 0.9997], ["O", 0.583, 0.8107, 0.9354], ["O", 0.3651, 0.6148, 0.6015], ["Be", 0.6889, 0.6111, 0.318], ["Be", 0.4393, 0.1513, 0.8657], ["O", 0.9359, 0.4187, 0.3076], ["Be", 0.4503, 0.1434, 0.3502], ["Be", 0.4377, 0.5035, 0.6282], ["Be", 0.8293, 0.0099, 0.8845], ["O", 0.555, 0.4714, 0.552], ["O", 0.2967, 0.9122, 0.4475], ["O", 0.4046, 0.7047, 0.0472], ["O", 0.0804, 0.6044, 0.7159], ["Be", 0.7181, 0.9541, 0.686], ["Ti", 0.8034, 0.1047, 0.2509], ["O", 0.0343, 0.5707, 0.1246], ["Be", 0.0865, 0.3341, 0.9278], ["O", 0.8, 0.7791, 0.0521], ["O", 0.4617, 0.028, 0.937], ["O", 0.2558, 0.9064, 0.1257], ["O", 0.1091, 0.4432, 0.5673], ["O", 0.3028, 0.5631, 0.1985], ["Be", 0.409, 0.2973, 0.2245], ["O", 0.7292, 0.0341, 0.5591], ["O", 0.1419, 0.3722, 0.8018], ["O", 0.4326, 0.0772, 0.2244], ["Be", 0.1994, 0.2203, 0.1416], ["O", 0.7454, 0.2609, 0.3195], ["O", 0.1149, 0.2322, 0.447], ["Be", 0.498, 0.7075, 0.9424], ["Ti", 0.6225, 0.364, 0.4308], ["Ti", 0.9799, 0.5662, 0.2793], ["O", 0.6609, 0.3582, 0.1128], ["O", 0.1773, 0.6907, 0.9371], ["Be", 0.0832, 0.6533, 0.8444], ["Ti", 0.086, 0.6051, 0.5499], ["O", 0.8962, 0.9775, 0.1931], ["O", 0.4194, 0.827, 0.6391], ["O", 0.4345, 0.3697, 0.1097]]}, "structure_after_r2scan": {"lattice_angstrom": [[11.051, -0.071, 0.055], [-0.071, 11.283, 0.067], [0.055, 0.067, 11.197]], "sites_fractional": [["Ti", 0.9979, 0.115, 0.0541], ["O", 0.0384, 0.811, 0.1053], ["Be", 0.6412, 0.2524, 0.2168], ["Be", 0.9925, 0.1741, 0.4765], ["O", 0.9555, 0.4088, 0.9483], ["O", 0.5853, 0.9567, 0.7429], ["Be", 0.8307, 0.682, 0.9442], ["O", 0.6162, 0.6532, 0.1949], ["O", 0.4897, 0.8518, 0.2234], ["O", 0.163, 0.3418, 0.0571], ["Be", 0.8498, 0.3266, 0.6178], ["Be", 0.8347, 0.3544, 0.3707], ["Be", 0.1651, 0.3205, 0.544], ["O", 0.1641, 0.7578, 0.5216], ["O", 0.7301, 0.2628, 0.697], ["O", 0.5142, 0.2498, 0.5615], ["Be", 0.636, 0.0291, 0.4585], ["Be", 0.5697, 0.9525, 0.8828], ["O", 0.1211, 0.5953, 0.3648], ["O", 0.8831, 0.8733, 0.4308], ["Ti", 0.8075, 0.3383, 0.0347], ["Be", 0.9469, 0.5392, 0.0122], ["Be", 0.0715, 0.7022, 0.0292], ["O", 0.7986, 0.5524, 0.0402], ["Ti", 0.3684, 0.0135, 0.0857], ["Be", 0.5531, 0.4229, 0.0614], ["Be", 0.2281, 0.2127, 0.3705], ["O", 0.6779, 0.6699, 0.4488], ["O", 0.7049, 0.986, 0.9577], ["O", 0.4204, 0.6662, 0.8371], ["Be", 0.4515, 0.6999, 0.702], ["Be", 0.6949, 0.5332, 0.9196], ["O", 0.934, 0.9816, 0.9729], ["O", 0.2857, 0.1462, 0.0518], ["Be", 0.4798, 0.9606, 0.2958], ["O", 0.2731, 0.2769, 0.2531], ["O", 0.7775, 0.3774, 0.4969], ["O", 0.9265, 0.6343, 0.5167], ["O", 0.3888, 0.056, 0.6257], ["Be", 0.9184, 0.8792, 0.0798], ["O", 0.6414, 0.476, 0.3303], ["O", 0.3627, 0.687, 0.364], ["O", 0.7395, 0.6487, 0.8466], ["O", 0.4549, 0.4382, 0.7497], ["O", 0.315, 0.2089, 0.8364], ["Ti", 0.4558, 0.7001, 0.2027], ["Be", 0.2525, 0.6079, 0.3179], ["Be", 0.2237, 0.1758, 0.9322], ["O", 0.8903, 0.2268, 0.1237], ["O", 0.9676, 0.6556, 0.9251], ["Be", 0.9693, 0.9512, 0.3237], ["Be", 0.6946, 0.7093, 0.7347], ["Be", 0.4641, 0.9542, 0.6753], ["O", 0.0972, 0.8975, 0.3147], ["Be", 0.2525, 0.3009, 0.7529], ["Be", 0.6077, 0.6015, 0.549], ["Be", 0.8246, 0.9999, 0.4527], ["O", 0.9136, 0.2036, 0.5844], ["O", 0.7656, 0.8069, 0.654], ["Ti", 0.3332, 0.7555, 0.517], ["O", 0.5545, 0.2345, 0.8314], ["Ti", 0.2853, 0.4459, 0.089], ["O", 0.0816, 0.1866, 0.9294], ["O", 0.7659, 0.199, 0.9441], ["O", 0.923, 0.4124, 0.7049], ["Be", 0.3694, 0.1886, 0.5748], ["Be", 0.1715, 0.8664, 0.4218], ["O", 0.7171, 0.0066, 0.3497], ["O", 0.5192, 0.2617, 0.3067], ["O", 0.931, 0.0807, 0.3905], ["Be", 0.3082, 0.6523, 0.9407], ["Be", 0.7587, 0.6579, 0.138], ["O", 0.5057, 0.018, 0.4219], ["Be", 0.1335, 0.8778, 0.1794], ["Be", 0.811, 0.13, 0.652], ["O", 0.8193, 0.032, 0.7529], ["O", 0.8284, 0.64, 0.2638], ["O", 0.3355, 0.1518, 0.4341], ["O", 0.7433, 0.4014, 0.8747], ["O", 0.2768, 0.286, 0.6175], ["O", 0.5597, 0.5125, 0.9588], ["Ti", 0.815, 0.7501, 0.5089], ["Be", 0.8765, 0.4179, 0.8277], ["O", 0.5857, 0.6572, 0.6695], ["Be", 0.0651, 0.4454, 0.7073], ["O", 0.0998, 0.122, 0.1711], ["Be", 0.7009, 0.2609, 0.8386], ["Be", 0.3684, 0.0206, 0.4922], ["O", 0.3211, 0.5069, 0.9478], ["Be", 0.6939, 0.1049, 0.0199], ["Be", 0.4472, 0.5192, 0.8687], ["Ti", 0.5648, 0.3219, 0.6903], ["O", 0.6689, 0.1266, 0.1516], ["Be", 0.692, 0.8545, 0.0022], ["O", 0.5768, 0.8214, 0.9423], ["O", 0.3643, 0.6143, 0.6044], ["Be", 0.6906, 0.6097, 0.3168], ["Be", 0.4402, 0.157, 0.8669], ["O", 0.9336, 0.4192, 0.3023], ["Be", 0.45, 0.1397, 0.3493], ["Be", 0.4375, 0.5038, 0.6301], ["Be", 0.831, 0.0119, 0.8843], ["O", 0.5522, 0.4713, 0.5479], ["O", 0.3012, 0.9093, 0.4449], ["O", 0.4007, 0.7034, 0.0499], ["O", 0.0827, 0.602, 0.7154], ["Be", 0.7181, 0.9544, 0.6863], ["Ti", 0.804, 0.1025, 0.2522], ["O", 0.0372, 0.5713, 0.1173], ["Be", 0.0879, 0.3372, 0.9273], ["O", 0.7984, 0.7806, 0.0499], ["O", 0.4634, 0.0363, 0.9377], ["O", 0.2561, 0.9086, 0.1188], ["O", 0.1114, 0.4443, 0.565], ["O", 0.3029, 0.5589, 0.2035], ["Be", 0.4086, 0.2992, 0.2273], ["O", 0.7307, 0.0338, 0.559], ["O", 0.1443, 0.3739, 0.8006], ["O", 0.4272, 0.0689, 0.228], ["Be", 0.199, 0.2229, 0.1427], ["O", 0.7466, 0.2557, 0.3198], ["O", 0.1153, 0.2348, 0.4478], ["Be", 0.4882, 0.7235, 0.9434], ["Ti", 0.6214, 0.3627, 0.4303], ["Ti", 0.9799, 0.565, 0.271], ["O", 0.6634, 0.3544, 0.1144], ["O", 0.1781, 0.6928, 0.9323], ["Be", 0.0834, 0.6544, 0.841], ["Ti", 0.0834, 0.6047, 0.55], ["O", 0.8988, 0.9788, 0.1926], ["O", 0.4205, 0.8254, 0.6394], ["O", 0.4338, 0.3701, 0.1125]]}, "run_times": ["r²SCAN and HSE06 on the channel's crystal in our DFT code (8 atoms): 279 s on 16 vCPUs (AMD EPYC).", "melt, quench and vibrations of the glass with PET-MAD, 6 runs (132 atoms): 2,782 to 10,249 s each on 4 vCPUs (AMD EPYC).", "r²SCAN relaxation of the glass in our DFT code, 6 runs (132 atoms): 163 to 365 s each on 16 vCPUs (AMD EPYC, Intel Xeon).", "levels of the glass in our DFT code, once with HSE06 and twice with dielectric-dependent PBE0, 6 runs (132 atoms): 193 to 381 s each on 16 vCPUs (AMD EPYC).", "melt and quench of the insulator on the channel with PET-MAD, 10 runs (287 atoms): 1,102 to 2,551 s each on 16 vCPUs (AMD EPYC, Intel Xeon).", "r²SCAN relaxation of the stack in our DFT code, 10 runs (287 atoms): 243 to 424 s each on 16 vCPUs (AMD EPYC, Intel Xeon)."]}